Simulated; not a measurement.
{"fragment": "I2", "formula": "I2", "covered_by": "F*, 28 in the cell, or 17.7 a nm²", "face": "MnP-type RhSi(011)", "about": "Part of a network of reactions for the thermal atomic layer deposition of RhSi on itself. The slab was cut from the crystal at rev-vdW-DF2's lattice (a = 5.570, b = 3.107, c = 6.393 Å), and is 7.0 Å thick, with its lowest 50% of atoms held and Si outermost. In rev-vdW-DF2 it had the lowest surface energy of 38 endings of 9 low-index faces that aren't polar, each in its smallest cell, at chemical potentials midway between those of the film's equilibria with its two neighbouring solids. In rev-vdW-DF2's tests of this slab with Cl, CO and an adatom, a finer k-mesh than the energies' moved an energy of adsorption by up to 0.02 eV (1.2%), and more held layers by 0.05 eV (3.8%), where the percentages are of those energies' mean size. The film is taken to be this form of the crystal, though it may grow in another, or be amorphous.", "method": "Plane-wave PAW DFT in our DFT code. rev-vdW-DF2 made the structures and vibrations, from starts that learned potentials proposed, and r²SCAN+rVV10, optB88-vdW and RPBE are single points on those structures. optB88-vdW is close kin to rev-vdW-DF2, so their agreement shows little. RPBE has no dispersion, so it binds large fragments too weakly, to the slab and to each other. A star marks what is adsorbed. Energies are electronic, with no zero-point energy unless they say so. PET-MAD ran with D3 dispersion. The slab is Rh48Si48, with its lowest 48 atoms held, in a cell of 1.58 nm² by 25 Å, with a dipole correction. Its k-mesh is 2×2 shifted for structures and 2×2 shifted for energies, which are extrapolated from a Gaussian smearing of 0.2 eV. Each energy had a search for lower electronic states. rev-vdW-DF2's also tested for a magnet, and the other methods have spin only where it found one. In a bond or a structure the slab's atoms are marked (s) and the layer's (l), and z is from the slab's highest atom under the layer alone. Atoms count as bonded within 1.22 times the sum of their covalent radii plus 0.1 Å, and hollows of different stacking aren't told apart. Wavenumbers are with the slab held still, so by the reduced mass the stretch of a bond to one of its atoms is too low, by up to about half where that atom is much the lighter. The layer is held still too, so the stretch of a heavy atom's bond to one of its light atoms can be several times too low. The layer's copies are spectators, and whatever the equation names is added to them. Every structure has that same count, which stay whole on the slab but are arranged anew, and its energy is taken against the layer alone, as its own search arranged it, which needn't be the lowest way. What is added can squeeze the spectators into the rest of a small cell, which can cost more than on a wide face at this coverage. Only a metal atom that is added, bare or in a complex, may bond to spectators, and not if one of its ligands is their like. Any other bond to one counts as another species, and so as another step. Whether such a layer would form, or last at a process's temperature, isn't tested here.", "the_layer_alone_in_rev-vdW-DF2": {"copies_by_their_bonds": {"F to 1 Si": 18, "F to 1 Rh and 1 Si": 10}, "it_rebuilds_the_face": "It moves atoms of the slab by up to about 1.6 Å."}, "known_errors": ["Against 9 binding energies of H, O and small molecules on Ru, Rh and Ir, derived from measurements, the mean absolute error was 0.33 eV (29% of the mean size) in rev-vdW-DF2, 0.49 (43%) in r²SCAN+rVV10, 0.33 (29%) in optB88-vdW and 0.29 (25%) in RPBE. In rev-vdW-DF2, all of them were too strong. RPBE's error is mostly that of NH₃ and two alkanes, which it binds too weakly or not at all. In rev-vdW-DF2, 7 differences between them of over 0.2 eV (0.61 on average) were 25% off, and 100% had the right sign. So rev-vdW-DF2 missed our pass mark (0.2 eV and 25%, with differences under 50% off and 85% right in sign). Trends between faces are barely tested. No measured case had a halogen, a precursor or a large ligand, or was on Mo or a compound.", "That check is of clean faces. Among spectators only two values were checked, water's binding among O on Ru and CO's barrier to burning among O on Rh (with 0.44 of a layer, against the measured 0.5), and the mean absolute error was 0.18 eV (20% of the mean size) in rev-vdW-DF2, 0.33 (37%) in r²SCAN+rVV10, 0.18 (21%) in optB88-vdW and 0.27 (30%) in RPBE. These are too few for a pass.", "A lower arrangement may exist. A fragment that is no step's reactant has seldom had such a start.", "Of 161 random states and tops on covered faces, a search twice as long from another seed found one lower by over 0.1 eV for 29 (18%), by 1.12 eV at most, and only a higher one for 25. It found one for 1 of the 2 that had none.", "In 14 random cases with no spin in the narrower cells, VASP's r²SCAN+rVV10 gave the saddles' heights over their two ends within 0.008 eV of this program's on average (1.0% of their mean size), and 0.04 eV at worst."], "search": "The learned potential PET-MAD relaxed 120 starts, and then 64 changes to the lowest. One more had DFT's state on the clean face, held while the spectators settled. Some were set aside, as one of the slab's atoms left its site (76 starts); a spectator rose out of contact with the slab (3 starts); it broke up (2 starts); two spectators came within bonding distance (2 starts). Another learned potential relaxed the lowest again. DFT relaxed 5 of the proposed structures.", "reaction": "I2(g) → I2*", "its_energy_eV": {"covered": {"rev-vdW-DF2": -0.38, "r²SCAN+rVV10": -0.37, "optB88-vdW": -0.51, "RPBE": 0.12, "range": "0.63 eV, 183% of their mean size (0.14 eV without RPBE)", "signs": "differ, but only by RPBE's"}, "clean": {"rev-vdW-DF2": -1.16, "r²SCAN+rVV10": -1.25, "optB88-vdW": -1.2, "RPBE": -0.61}}, "in_rev-vdW-DF2": {"bonded": "it lies clear of the slab", "bonded_on_the_clean_face": "I to 1 Rh and 1 Si", "bonds_to_the_slab_Å": "none, and the nearest contact is 4.28 Å", "own_bonds_Å": {"I1–I2": 2.67}, "bader_charge_e": 0.26, "bader_charges_e": {"I1": 0.16, "I2": 0.09}, "work_function_eV": {"the_layer_alone": 7.02, "with_it": 6.55}, "wavenumbers_cm-1": "13 17 23 26 34 214", "to_the_nearest_spectators_Å": ["I1–F(l) 3.10", "I1–F(l) 3.45", "I1–F(l) 3.60"], "structure_Å": "I1 0.00 0.00 2.81; I2 2.51 -0.18 3.70; F(l) -2.45 0.08 0.90; F(l) 1.75 -1.61 0.30; F(l) -0.17 -0.21 -0.78"}, "notes": ["I2* is bound differently on the clean face (I to 1 Rh and 1 Si), so the two faces' values are of unlike states."], "doubts": ["Some of these results are doubtful; see the notes after them."], "notes_on_the_results": {"doubts": ["I2*, with the layer, moves an atom of the slab by about 1.59 Å, so it doesn't simply lie on the face as that was cut.", "In rev-vdW-DF2 4 of 5 starts of I2* didn't stay as they were. The lowest of those became 2 I*, 4.70 eV below the given state, which may be short-lived.", "In rev-vdW-DF2 4 of 5 starts of I2* on the clean face didn't stay as they were. The lowest of those became 2 I*, 1.75 eV below the given state, which may be short-lived."]}, "run_times": ["a search for a fragment's layers with the learned potential PET-MAD (128 atoms): 7,575 s on 16 vCPUs (AMD EPYC).", "anneals by molecular dynamics, and relaxations with a learned potential, and not DFT (124 atoms): 117 s on one shared H100.", "relaxations with a learned potential, and not DFT, 2 runs (124 to 126 atoms): 4 to 9 s each on one shared H100.", "rev-vdW-DF2 relaxation of a slab in our DFT code, 7 runs (124 to 126 atoms): 152 to 2,239 s each on 16 vCPUs (AMD EPYC, Intel Xeon).", "rev-vdW-DF2 single point on a slab in our DFT code, with a search for lower electronic states, 4 runs (124 to 126 atoms): 72 to 488 s each on 16 vCPUs (AMD EPYC).", "a search for a fragment's poses with the learned potential PET-MAD (98 atoms): 148 s on 16 vCPUs (AMD EPYC).", "a search for a fragment's poses among spectators with the learned potential PET-MAD (126 atoms): 1,543 s on 16 vCPUs (AMD EPYC).", "a search for spectators' places around a held fragment with the learned potential PET-MAD (126 atoms): 818 s on 16 vCPUs (Intel Xeon).", "r²SCAN+rVV10 single point on a slab in our DFT code, with a search for lower electronic states, 2 runs (124 to 126 atoms): 209 to 219 s each on 16 vCPUs (AMD EPYC).", "optB88-vdW single point on a slab in our DFT code, with a search for lower electronic states, 2 runs (124 to 126 atoms): 73 to 88 s each on 16 vCPUs (AMD EPYC).", "RPBE single point on a slab in our DFT code, with a search for lower electronic states, 2 runs (124 to 126 atoms): 48 to 53 s each on 16 vCPUs (AMD EPYC, Intel Xeon).", "rev-vdW-DF2 force constants of an adsorbate by finite differences in our DFT code (126 atoms): 700 s on 16 vCPUs (Intel Xeon)."]}